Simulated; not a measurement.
{"series": "The hops that limit the travel of guests between the sites in zinc-blende InP, at the charge +2", "what_changes": "the guest", "about": "These values are gathered from the members' own records, and the series may have further members that aren't given here. A pair of members is compared in the methods that have both. The methods disagree on it if two put it in opposite orders, each by more than any stated margin, and it's otherwise too close to tell if one is within that margin. Signs are counted likewise. A percentage is null where the mean size is within the margin. Agreement between methods doesn't show that they're right.", "quantities": [{"quantity": "the migration volume, in Å³", "methods_and_checks": ["Plane-wave PAW DFT, from supercells' stresses, with each method on its own lattice. This kind missed its check against measurements. The main methods missed five measured migration volumes, all small, by 93% of their mean size on average. Only one was in a host with a gap, germanium, where r²SCAN has the right sign but over twice the size. No saddle's anisotropy was checked. A migration volume can depend on the supercell's size, mostly in oxides and Ge. In r²SCAN a larger supercell changed 13 of 77 migration volumes by over 10% and 0.5 Å³, with a median of 19% among those. Ten of them were among the 32 in oxides, and two among the five in Ge."], "members": [{"member": "an interstitial Be", "r²SCAN": -1.7, "HSE06": -2.1, "PBEsol": -2.0}, {"member": "an interstitial C", "r²SCAN": -3.2, "HSE06": -2.3, "PBEsol": -0.5}, {"member": "an interstitial Ca", "r²SCAN": 3.0, "HSE06": 3.1, "PBEsol": 3.0}, {"member": "an interstitial Fe", "r²SCAN": -3.0, "HSE06": -4.7, "PBEsol": -1.8}, {"member": "an interstitial Ge", "r²SCAN": 3.4, "HSE06": 3.3, "PBEsol": 2.9}, {"member": "an interstitial Hf", "note": "The atom that moves most is In.", "r²SCAN": -4.2, "HSE06": -4.0, "PBEsol": -6.5}, {"member": "an interstitial Mg", "r²SCAN": 2.0, "HSE06": 1.9, "PBEsol": 2.1}, {"member": "an interstitial Si", "r²SCAN": 8.5, "HSE06": 9.2, "PBEsol": 6.4}, {"member": "an interstitial Sn", "r²SCAN": -0.8, "HSE06": -1.3, "PBEsol": -2.7}, {"member": "an interstitial Ti", "r²SCAN": 4.1, "HSE06": 3.9, "PBEsol": 4.0}, {"member": "an interstitial vanadium", "r²SCAN": 3.4, "HSE06": 3.2, "PBEsol": 3.4}], "agreement": {"margin": 0.7, "all methods": {"on_each_member's_sign": {"agree": 10, "disagree": 0, "too_close_to_tell": 1}, "on_each_pair's_order": {"agree": 43, "disagree": 3, "too_close_to_tell": 9}}, "HSE06 against r²SCAN": {"on_each_member's_sign": {"agree": 11, "disagree": 0}, "on_each_pair's_order": {"agree": 47, "disagree": 0, "too_close_to_tell": 8}, "mean_difference": -0.118, "mean_absolute_difference_as_percent_of_the_mean_size": 13.7, "mean_absolute_difference_in_changes_between_members_as_percent_of_their_mean_size": 16.1}, "PBEsol against r²SCAN": {"on_each_member's_sign": {"agree": 10, "disagree": 0, "too_close_to_tell": 1}, "on_each_pair's_order": {"agree": 44, "disagree": 3, "too_close_to_tell": 8}, "mean_difference": -0.291, "mean_absolute_difference_as_percent_of_the_mean_size": 30.0, "mean_absolute_difference_in_changes_between_members_as_percent_of_their_mean_size": 36.1}}}]}